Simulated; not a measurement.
{"formula": "LaMnFeGe2", "space_group": "I-4m2", "property": "magnetic moments under pressure", "method": {"name": "r²SCAN, from cells of slightly less and more volume with the shape and atoms relaxed, at 0 K", "program": "dft", "known_error": "In our tests of r²SCAN on three strongly magnetic metals, the net moment's fall with pressure was within 12% of the measured one in two of them, but three times too small in YFe₂, and in 29 crystals whose d ln m/d ln V was 1 or more, another meta-GGA found no magnetic order in half, and typically differed by a factor of two in the rest."}, "notes": ["The remaining notes are on the crystal's structure and ground state.", "r²SCAN puts the magnetic metals Cr, Fe and Co too low in energy beside many of their compounds, so one that has been made can seem unstable, most of all where that element is among its competing phases.", "r²SCAN can give a metal moments that are too large, or that the real one lacks, and can choose the wrong order."], "caution": "The crystal's structure or ground state is in some doubt; see the notes after the results.", "structure": {"cell": {"a": 4.169, "c": 10.887}, "sites": [["La", "2a", 0, 0, 0], ["Mn", "2c", 0, 0.5, 0.25], ["Fe", "2d", 0, 0.5, 0.75], ["Ge", "4e", 0, 0, 0.3784]], "relaxed_in": "r²SCAN", "starting_structure": "a calculated one from the Materials Project"}, "values": {"log_moment_slope_with_log_volume": 0.69, "hydrostatic_bulk_modulus_GPa": 86.0}, "ground_state": {"method": "r²SCAN", "program": "dft", "energy_above_hull_meV_per_atom": 37, "magnetic_order": "antiferromagnetic"}, "notes_on_the_results": {"notes": ["With 2% less and more volume (steps of 0.02 in ln V), and the shape and atoms relaxed, in the same magnetic order, the pressure changes by +1.79 and −1.65 GPa, which is a bulk modulus of 86.0 GPa. Each 1% of volume changes a by 0.34% and c by 0.32%.", "The integral of the spin density's size, which is 1.45 μB per atom, changes by −1.41% when squeezed and by +1.34% when stretched, so d ln m/d ln V is 0.69.", "The remaining notes are on the crystal's structure and ground state.", "In its magnetic order, a distortion strains the crystal by up to 1.2% and shifts atoms by up to 0.06 Å, which is averaged out in the structure that is given."]}, "run_times": {"this_property": ["r²SCAN relaxation in a fixed cell, 7 runs (10 atoms, 480 k-points, spin-polarised): from 37 s (1 step) to 79 s (5 steps) on 16 vCPUs (AMD EPYC), summing to 6.4 min."]}}